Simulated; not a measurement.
{"property": "formation energy and charge levels of a defect in a 2D semiconductor or insulator", "host": "monolayer MoS₂ (2H)", "formula": "MoS2", "defect": "an adatom of P", "symbol": "P_ad", "series": ["Adatoms on monolayer MoS₂, with what is put in changing", "Monolayers with P as an adatom, with the host changing"], "method": "Plane-wave PAW DFT in our DFT code, on a free-standing monolayer that repeats only in its plane, with no symmetry and no vibrations. r²SCAN+rVV10 made 94 rough relaxations in a cell of 48 sites at one k-point, from different sites, remade bonds, random moves and net spins, and from the lowest neutral shapes among 120 relaxations in the learned potential PET-MAD and in another. r²SCAN+rVV10 relaxed the lowest few at each charge in the main cell of 108 sites at Γ, and HSE06, which has no dispersion here, relaxed the lowest few of those, and each charge's shape at the next. r²SCAN+rVV10 also tried HSE06's lowest. rev-vdW-DF2 relaxed only r²SCAN+rVV10's lowest, or failing that HSE06's. Each of these three functionals has its own lattice, which is held. Forces were brought under 0.025 eV/Å. The charges from −2 to +2 were tried. The screened hybrid is a single point on HSE06's structure. It is r²SCAN with a share of exact exchange that follows the sheet's calculated screening, from 6% at short range to 100% at long range. Spin–orbit coupling is only in the values that name it, which are single points with any moment along the normal. Each listed charge's lowest state in the main cell was tested by our DFT code's search for lower electronic states. A charged cell is corrected to a lone defect by our own form of the dielectric-slab correction (after Komsa and others, Phys. Rev. X 4, 031044), with r²SCAN+rVV10's static polarisabilities and the far atoms' potentials. The large cell has 243 sites.", "lab_check_and_known_error": "This kind missed its lab check for levels, sites and ionisation energies, and passed it for the type of doping. The levels were measured by tunnelling in Mo and W dichalcogenides on substrates, while these sheets are free, and are themselves uncertain by 0.1 to 0.35 eV. With spin–orbit shifts added, HSE06's one-electron levels missed 21 measured depths by 0.30 eV on average (14% of the gap, against a mark of 10%), mostly by being shallower, and ordered 87% of clearly different pairs rightly. Its charge transition levels missed 12 by 0.29 eV (15%), the screened hybrid's by 0.27 (14%), and both ordered only 55% rightly. HSE06 had the measured type of doping in 24 of 26 cases, and the site, shape or spin in 10 of 14, some of them measured on thicker crystals, and two hosts' ionisation energies missed by 3% on average. Before doubtful measurements were set aside those were 25 of 29, 10 of 15 and, for three hosts, 6%. No formation energy was checked against a measurement. In r²SCAN+rVV10, and mostly in Mo and W dichalcogenides, a cell about twice as large moved formation energies and levels by 0.02 eV on average (under 1% of the mean energy or gap), though a shallow carrier's can move by 0.2. In that functional VASP repeated 49 formation energies to 0.02 eV on average (0.7% of their mean size), and 99 levels to under 0.01 eV (0.3% of the gap). In 59 cases from across this kind, a search with three times the starts found an HSE06 state that was over 0.1 eV lower (4% of a typical gap) at 10 of 195 charges, by up to 0.85 eV, though at none in a Mo or W dichalcogenide.", "definitions": "A defect counts as named while its guests stay near their sites and no other atom leaves its own by most of a bond. Other defects of the same atoms, such as swaps, weren't searched in full. Charge transition levels are thermodynamic, between the lowest shapes and spins found at each charge, and include the weakly screened energy of charging a sheet in vacuum. Of the band gaps, only the screened hybrid's and G₀W₀'s have that energy too, so a level just beyond another method's edge (a negative depth) can be inside a free sheet's gap. The screened hybrid's depths can be a few tenths of an eV too large, as its gap is mostly wider than G₀W₀'s and lacks spin–orbit coupling. A substrate or a dielectric would narrow the gap, and make donors and acceptors shallower. A carrier spreads over the cell if its mean weight on the outer half of the atoms is over 60% of that on all. A charge that is only such a carrier isn't counted, and a method that doesn't hold a charge has no value for its levels. A defect that is positive at mid-gap acts as a donor, and one that is negative as an acceptor, while a neutral one may still be a deep trap. There two charges are given where a level lies within 0.1 eV, and a neutral defect's spread carrier counts as given up. The screening length is 2π times the in-plane polarisability. One-electron levels are Kohn–Sham eigenvalues above that method's valence band, aligned by the far atoms with no charge correction. They're among the ten bands on either side of the last filled one, less those that spread over the cell. Without spin or spin–orbit coupling each holds two electrons. HSE06's solid reservoirs have r²SCAN+rVV10's cells, which are scaled to its own minimum unless they hold layers, chains or molecules. In a limit that is rich in one of the host's elements, the monolayer sets the other's, and no further compound is considered. A method in which the monolayer is unstable against its elements has no such limits. Heights count from the bent sheet, and nearest atoms are in Å from the defect's middle, with z along the normal. Moments are Hirshfeld's. A small v is a vacancy.", "notes": ["In HSE06 and r²SCAN+rVV10 neutral P_ad is metastable, since the same atoms are lower as another defect, which is described at the end. No barrier between them was calculated, and no other neutral value is of that form.", "At the charge +2, HSE06 didn't hold a further hole at the defect.", "At the charge -2, r²SCAN+rVV10 didn't hold a further electron at the defect."], "host_values": {"lattice_constants_Å": {"HSE06": [3.15], "r²SCAN+rVV10": [3.172], "rev-vdW-DF2": [3.17]}, "bonds_in_HSE06_Å": {"Mo–S": [2.39]}, "band_gap_eV": {"HSE06": 2.22, "screened hybrid": 2.75, "r²SCAN+rVV10": 1.77, "rev-vdW-DF2": 1.73, "r²SCAN+rVV10 with spin–orbit coupling": 1.73, "G₀W₀ from r²SCAN, on HSE06's structure": 2.49}, "valence_band_from_the_vacuum_eV": {"HSE06": -6.38, "screened hybrid": -6.66, "r²SCAN+rVV10": -6.16, "rev-vdW-DF2": -6.16, "r²SCAN+rVV10 with spin–orbit coupling": -6.12}, "static_screening_length_in_r²SCAN+rVV10_Å": 42.2, "formation_energy_eV_per_formula_unit": {"HSE06": -2.92, "r²SCAN+rVV10": -2.78, "rev-vdW-DF2": -2.68}}, "formation_energy_when_neutral_eV": {"caution": "Some of these results are doubtful; see the notes after them.", "from black P": {"HSE06": 2.91, "r²SCAN+rVV10": 2.77, "rev-vdW-DF2": 2.72, "r²SCAN+rVV10 in the large cell": 2.77}, "notes_on_the_results": {"caution": ["At the charge 0 the same atoms were 1.4 eV lower as another defect, in HSE06, which isn't counted."]}}, "energy_released_as_the_free_neutral_atom_joins_the_sheet_eV": {"HSE06": 0.43, "r²SCAN+rVV10": 0.78, "rev-vdW-DF2": 0.93, "r²SCAN+rVV10 in the large cell": 0.78}, "charge_with_the_Fermi_level_at_mid_gap": {"HSE06": "0", "screened hybrid": "0", "r²SCAN+rVV10": "0", "rev-vdW-DF2": "0"}, "charges_stable_within_the_gap": {"HSE06": [1, 0, -1], "screened hybrid": [1, 0, -1]}, "charge_transition_levels": [{"transition": "(+1/0)", "caution": "Some of these results are doubtful; see the notes after them.", "from_the_vacuum_eV": {"HSE06": -5.73, "screened hybrid": -5.81, "r²SCAN+rVV10": -5.83, "rev-vdW-DF2": -5.94, "r²SCAN+rVV10 with spin–orbit coupling": -5.83, "r²SCAN+rVV10 in the large cell": -5.83}, "above_the_valence_band_eV": {"HSE06": 0.64, "screened hybrid": 0.85, "r²SCAN+rVV10": 0.33, "rev-vdW-DF2": 0.22, "r²SCAN+rVV10 with spin–orbit coupling": 0.29, "r²SCAN+rVV10 in the large cell": 0.33}, "below_the_conduction_band_eV": {"HSE06": 1.58, "screened hybrid": 1.9, "r²SCAN+rVV10": 1.44, "rev-vdW-DF2": 1.51, "r²SCAN+rVV10 with spin–orbit coupling": 1.44, "r²SCAN+rVV10 in the large cell": 1.44}, "notes_on_the_results": {"caution": ["At the charge 0 the same atoms were 1.4 eV lower as another defect, in HSE06, which isn't counted."]}}, {"transition": "(0/-1)", "caution": "Some of these results are doubtful; see the notes after them.", "from_the_vacuum_eV": {"HSE06": -4.37, "screened hybrid": -4.44, "r²SCAN+rVV10": -4.51, "rev-vdW-DF2": -4.69, "r²SCAN+rVV10 with spin–orbit coupling": -4.51, "r²SCAN+rVV10 in the large cell": -4.52}, "above_the_valence_band_eV": {"HSE06": 2.01, "screened hybrid": 2.22, "r²SCAN+rVV10": 1.65, "rev-vdW-DF2": 1.47, "r²SCAN+rVV10 with spin–orbit coupling": 1.62, "r²SCAN+rVV10 in the large cell": 1.64}, "below_the_conduction_band_eV": {"HSE06": 0.22, "screened hybrid": 0.54, "r²SCAN+rVV10": 0.12, "rev-vdW-DF2": 0.26, "r²SCAN+rVV10 with spin–orbit coupling": 0.11, "r²SCAN+rVV10 in the large cell": 0.13}, "notes_on_the_results": {"caution": ["At the charge 0 the same atoms were 1.4 eV lower as another defect, in HSE06, which isn't counted."]}}], "agreement_of_the_methods": "HSE06, r²SCAN+rVV10 and rev-vdW-DF2 agree on the sign of the formation energy from the elements, and span 0.19 eV, or 7% of the largest. HSE06, screened hybrid, r²SCAN+rVV10 and rev-vdW-DF2 agree on its charge at mid-gap. From the vacuum, the 4 functionals' (+1/0) levels span 0.21 eV, or 9% of HSE06's gap. From the vacuum, the 4 functionals' (0/-1) levels span 0.32 eV, or 14% of HSE06's gap.", "states": [{"charge": 1, "method": "HSE06", "net_spin_μB": 2, "structure": "One P lies 2.04 Å beyond the sheet's outer plane of atoms, in line with a site of S along the normal, with 1 S at 2.08 Å.", "largest_moments_μB": ["P 1.57", "S 0.10", "Mo 0.08", "Mo 0.08", "Mo 0.08"], "Bader_charges_e": ["P +0.62"], "one_electron_levels_in_the_gap_eV": {"HSE06": ["1.24 (×2): down, empty, 60% on P, 20% on Mo, 19% on S"], "r²SCAN+rVV10 with spin–orbit coupling": ["0.69 (×2): empty"]}, "charge_correction_eV": 0.86, "nearest_atoms": ["P 0.00 0.00 3.61", "S 0.01 -0.01 1.53", "S -1.57 2.74 1.57", "S -3.16 -0.02 1.57", "S 1.60 2.74 1.57", "S -1.58 -2.77 1.57", "S 3.19 -0.02 1.57", "S 1.61 -2.77 1.57"], "next_states_found": [{"higher_by_eV": {"HSE06": 0.16}, "net_spin_μB": 0, "structure": "One P lies 1.59 Å beyond the sheet's outer plane of atoms, bridging two atoms, with 2 S at 2.16 Å."}]}, {"charge": 0, "method": "HSE06", "net_spin_μB": 1, "structure": "One P lies 2.01 Å beyond the sheet's outer plane of atoms, in line with a site of S along the normal, with 1 S at 2.01 Å.", "largest_moments_μB": ["P 0.77", "Mo 0.13", "S 0.06"], "Bader_charges_e": ["P +0.35"], "one_electron_levels_in_the_gap_eV": {"HSE06": ["0.57: up, filled, 60% on P, 21% on Mo, 19% on S", "0.85: down, filled, 58% on P, 22% on Mo, 20% on S", "1.97: down, empty, 42% on P, 32% on Mo, 25% on S"], "r²SCAN+rVV10 with spin–orbit coupling": ["0.53: filled", "0.76: filled", "1.37: empty"]}, "nearest_atoms": ["P 0.00 0.00 3.55", "S -0.08 -0.05 1.54", "S 1.50 2.69 1.55", "S 3.09 -0.05 1.55", "S -1.65 2.68 1.55", "S 1.49 -2.77 1.54", "S -3.23 -0.04 1.54", "S -1.64 -2.78 1.54"]}, {"charge": -1, "method": "HSE06", "net_spin_μB": 0, "structure": "One P lies 1.98 Å beyond the sheet's outer plane of atoms, in line with a site of S along the normal, with 1 S at 1.94 Å.", "Bader_charges_e": ["P +0.27"], "one_electron_levels_in_the_gap_eV": {"HSE06": ["1.25 (×2): filled, 52% on P, 27% on Mo, 22% on S"], "r²SCAN+rVV10 with spin–orbit coupling": ["1.13 (×4): filled"]}, "charge_correction_eV": 0.85, "nearest_atoms": ["P 0.00 0.00 3.51", "S 0.00 0.00 1.57", "S -1.57 2.70 1.53", "S 1.57 2.70 1.53", "S -3.13 0.01 1.53", "S 3.13 0.01 1.53", "S -1.56 -2.72 1.53", "S 1.56 -2.72 1.53"]}], "lowest_neutral_shapes_of_the_search": [{"method": "r²SCAN+rVV10, roughly, in the small cell", "above_the_lowest_eV": 0.0, "net_spin_μB": 1, "structure": "One P lies 2.01 Å beyond the sheet's outer plane of atoms, in line with a site of S along the normal, with 1 S at 2.01 Å."}, {"method": "r²SCAN+rVV10, roughly, in the small cell", "above_the_lowest_eV": 0.62, "net_spin_μB": 3, "structure": "One P lies 3.04 Å beyond the sheet's outer plane of atoms, in line with a site of Mo along the normal, with 3 S at 3.55 Å and 1 Mo at 4.59 Å. No covalent bond's length joins the P to the sheet."}, {"method": "r²SCAN+rVV10, roughly, in the small cell", "above_the_lowest_eV": 1.07, "net_spin_μB": 1, "structure": "One P lies 1.42 Å beyond the sheet's outer plane of atoms, bridging two atoms, with 2 S at 2.12 Å and 1 Mo at 3.04 Å."}, {"method": "r²SCAN+rVV10, roughly, in the small cell", "above_the_lowest_eV": 1.13, "net_spin_μB": 1, "structure": "One P lies 2.71 Å beyond the sheet's outer plane of atoms, in line with a site of Mo along the normal, with 3 S at 3.24 (×2) and 3.31 Å and 1 Mo at 4.26 Å. No covalent bond's length joins the P to the sheet."}], "the_same_neutral_atoms_as_another_defect": {"lower_by_eV": {"HSE06": 1.39, "r²SCAN+rVV10": 1.3}, "method": "HSE06", "net_spin_μB": 1, "structure": "One S lies 1.94 Å outwards from a site of S, with 1 P at 1.94 Å. From it, that site's other neighbours are 3 Mo at 3.96 Å. One P lies 0.09 Å sideways from a site of S, with 1 S at 1.94 Å and 3 Mo at 2.40 (×2) and 2.48 Å."}, "run_times": ["r²SCAN+rVV10 single point in our DFT code (48 atoms): 16 s on 4 vCPUs (AMD EPYC).", "r²SCAN+rVV10 rough relaxations of the search, up to eight in turn, in our DFT code, 17 runs (49 atoms): 65 to 3,901 s each on 4 vCPUs (AMD EPYC, Intel Xeon).", "relaxations with a learned potential, and not DFT (49 atoms): 8 s on one shared H100.", "relaxations with the learned potential PET-MAD, and not DFT (49 atoms): 153 s on 16 vCPUs (AMD EPYC).", "r²SCAN+rVV10 single point in our DFT code, 5 runs (108 to 109 atoms): 25 to 125 s each on 16 vCPUs (AMD EPYC, Intel Xeon).", "r²SCAN+rVV10 relaxation in our DFT code, 10 runs (109 atoms): 79 to 320 s each on 16 vCPUs (AMD EPYC, Intel Xeon).", "HSE06 single point in our DFT code (108 atoms): 13 s on one H200.", "HSE06 relaxation in our DFT code, 5 runs (109 atoms): 90 to 681 s each on 16 vCPUs (AMD EPYC, Intel Xeon).", "HSE06 relaxation in our DFT code (109 atoms): 19 s on one H200.", "r²SCAN+rVV10 search for a lower electronic state in our DFT code, 5 runs (109 atoms): 136 to 422 s each on 16 vCPUs (AMD EPYC, Intel Xeon).", "HSE06 search for a lower electronic state in our DFT code (109 atoms): 3,113 s on 16 vCPUs (Intel Xeon).", "HSE06 search for a lower electronic state in our DFT code, 3 runs (109 atoms): 24 to 44 s each on one H200.", "HSE06 search for a lower electronic state in our DFT code (109 atoms): 52 s on one H100.", "screened hybrid single point in our DFT code (108 atoms): 22 s on one H200.", "screened hybrid single point with a search for a lower electronic state in our DFT code, 3 runs (109 atoms): 30 to 104 s each on one H200.", "rev-vdW-DF2 single point in our DFT code (108 atoms): 21 s on 16 vCPUs (AMD EPYC).", "rev-vdW-DF2 relaxation with a search for a lower electronic state in our DFT code, 3 runs (109 atoms): 44 to 174 s each on 16 vCPUs (AMD EPYC, Intel Xeon).", "r²SCAN+rVV10 spin–orbit single point in our DFT code (108 atoms): 10 s on one H200.", "r²SCAN+rVV10 spin–orbit single point with a search for a lower electronic state in our DFT code, 3 runs (109 atoms): 14 to 36 s each on one H200.", "r²SCAN+rVV10 single point in our DFT code (243 atoms): 14 s on one H200.", "r²SCAN+rVV10 relaxation in our DFT code, 3 runs (244 atoms): 15 to 25 s each on one H200."]}